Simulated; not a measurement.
{"formula": "HfTi2Pt4Sb4", "space_group": "I-42m", "property": "refractive index and optical absorption", "method": {"name": "r²SCAN by independent particles, moved to HSE06's gap, without excitons, local fields, phonons or spin–orbit coupling", "program": "dft", "known_error": "In our tests on 54 crystals with direct gaps over 1.2 eV, it missed the refractive index measured below the gap by 3% on average, while Abbe numbers were about a quarter too high, and absorption near the edge was often only half the measured."}, "notes": ["If p, d or f levels of Pt and Sb form a band edge, spin–orbit coupling mixes them, which can brighten a weak or forbidden transition, though not one that parity forbids.", "The onsets share the error of HSE06's gap. In our tests on nine compounds of Pd, Pt or Ir without moments, none an oxide, fluoride or chloride, HSE06 missed the measured gap by 0.3 eV on average, either way.", "The remaining notes are on the crystal's structure and ground state.", "With spin–orbit coupling a gap in r²SCAN is usually too narrow, so it needn't be nearer the real one than the gap without."], "caution": "Some of these results are doubtful; see the notes after them.", "values": {"refractive_index_at_long_wavelengths": 3.89, "electronic_permittivity": 15.1, "refractive_index_at_589_nm": 5.39, "refractive_index_at_589_nm_by_polarisation": {"across c": 5.45, "along c": 5.29}, "birefringence_at_long_wavelengths": 0.065, "birefringence_at_589_nm": 0.16, "abbe_number": null, "onset_of_direct_absorption_at_1_per_μm_eV": 1.99, "onset_above_band_gap_eV": 0.45, "onset_of_direct_absorption_at_10_per_μm_eV": 2.2, "direct_absorption_at_589_nm_per_μm": 3.8, "efficiency_of_an_ideal_solar_cell_0.5_μm_thick_by_direct_absorption_percent": 17.1}, "structure": {"cell": {"a": 6.268, "c": 12.271}, "sites": [["Hf", "2a", 0, 0, 0], ["Ti", "4d", 0, 0.5, 0.25], ["Pt", "8i", 0.2362, 0.2362, 0.1336], ["Sb", "4c", 0, 0.5, 0], ["Sb", "4e", 0, 0, 0.2663]], "relaxed_in": "r²SCAN", "starting_structure": "a calculated one from the Open Quantum Materials Database"}, "ground_state": {"method": "r²SCAN", "program": "dft", "energy_above_hull_meV_per_atom": 8, "magnetic_order": "none"}, "notes_on_the_results": {"notes": ["Every transition is moved up by 0.55 eV, which makes the least direct gap 1.89 eV, as in HSE06. The band gap in HSE06 is 1.54 eV, and without phonons nothing is absorbed between the two.", "The transition across r²SCAN's least direct gap, at Γ, is weak: its Kane energy 2|p|²/m is 0.17 eV, as a mean over polarisations (0.26 across c and 0.00 along c). That is summed over the 3 transitions within about 0.03 eV of the lowest. The first transition at that point whose mean Kane energy is 1 eV or more lies 0.96 eV higher.", "The polarisations' onsets lie close together: their spread, from where one reaches 1 per μm to where all do, is 0.01 eV.", "Up to 9 eV, the mean ε₂, smoothed, has a peak of 28 at 2.7 eV.", "Light of 589 nm lies above the direct gap, so the index there is the real part of a complex one, which we haven't tested and which can change fast with the wavelength. The mean index rises by 0.7098 from 656 to 486 nm, for an Abbe number of 6.2, which doesn't count, since the crystal absorbs at or near those wavelengths.", "Sunlight (AM1.5G) offers 27.7 mA/cm² above the band gap of 1.54 eV, of which a film 500 nm thick on a mirror, with no reflection at its front, absorbs 15.1 by direct transitions. With only the radiative loss of a perfect absorber with that gap, a film's efficiency would be 17.1%. With so indirect a gap a real film also absorbs with a phonon's help, as silicon does, and could be far more efficient.", "Spin–orbit coupling, which is left out, narrows the least direct gap by 0.13 eV, and may move the onsets by as much.", "The remaining notes are on the crystal's structure and ground state.", "Without spin–orbit coupling, a narrow gap in r²SCAN of a compound of Sb, Te, Hg or Tl can be too wide as well as too narrow."]}, "run_times": {"this_property": ["HSE06 single point with band energies (11 atoms, 75 k-points, bands at 4 k-points): 71 s on 16 vCPUs (AMD EPYC).", "r²SCAN single point with independent-particle optics, 2 runs (11 atoms, 75 k-points): 25 s (1 k-point for the optics, 52 empty bands) and 5.5 min (81 empty bands) on 4 vCPUs (AMD EPYC).", "Together these used 42 vCPU-minutes."]}}